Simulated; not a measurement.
{"formula": "NiGeSbO6", "space_group": "P-31c", "property": "electric field gradients and quadrupole couplings", "method": {"name": "r²SCAN+U (U = 2.4 eV on Ni)", "program": "our DFT code", "known_error": "In our tests on 74 crystals, none a known magnet or with a U, 83 quadrupole couplings lay typically 10% from the measured ones, but small ones can be far off, and in four salts with nearly degenerate d orbitals Fe's Mössbauer splittings were mostly 1.6 to 3 times too large."}, "notes": ["The gradients are for atoms at rest. Vzz is the tensor's principal value of largest size. A coupling is the size of eQVzz/h, for the isotope's tabulated quadrupole moment Q (Stone, IAEA, INDC(NDS)-0833, 2021).", "Spin–orbit coupling is left out, which can move the gradients at and beside Sb. In our tests it moved some heavy elements' by next to nothing, and Bi's in Bi₂Se₃ by over half.", "The gradient at Ni is less sure than the known error says. In our repeats of gradients over 0.3 × 10²¹ V/m² that passed our other checks, our DFT code's and VASP's sizes differed by over a quarter at 17 of 48 sites of Ni and 12 of 44 of Ir, against 4% of all others.", "The remaining notes are on the crystal's structure and ground state.", "In our tests on oxides, the gap in r²SCAN with a U missed measured ones by 0.5 eV on average, and was about as often too wide as too narrow.", "r²SCAN+U can choose the wrong magnetic order, or give one to a crystal that really has none."], "caution": "Some of these results are doubtful; see the notes after them.", "structure": {"cell": {"a": 5.058, "c": 8.579}, "sites": [["Ni", "2b", 0, 0, 0], ["Ge", "2c", "1/3", "2/3", 0.25], ["Sb", "2d", "2/3", "1/3", 0.25], ["O", "12i", 0.0138, 0.3562, 0.1301]], "relaxed_in": "r²SCAN+U (U = 2.4 eV on Ni)", "starting_structure": "a calculated one from the Alexandria database"}, "values": {"sites": {"Ni": {"Vzz_1e21_V_per_m2": 4.92, "asymmetry": 0.25, "isotope": "61Ni", "quadrupole_coupling_size_MHz": 19.3, "highest_NQR_line_MHz": 9.74}, "Ge": {"Vzz_1e21_V_per_m2": -3.84, "asymmetry": 0.62, "isotope": "73Ge", "quadrupole_coupling_size_MHz": 18.2, "highest_NQR_line_MHz": 2.94}, "Sb": {"Vzz_1e21_V_per_m2": 7.71, "asymmetry": 0.96, "Vzz_axis": "at 71° to its shortest bond (to O)", "isotope": "121Sb", "quadrupole_coupling_size_MHz": 101, "highest_NQR_line_MHz": 27.0}, "O": {"Vzz_1e21_V_per_m2": -10.1, "asymmetry": 0.41, "isotope": "17O", "quadrupole_coupling_size_MHz": 6.25, "highest_NQR_line_MHz": 1.82}}}, "ground_state": {"method": "r²SCAN+U", "program": "our DFT code", "energy_above_hull_meV_per_atom": 171, "magnetic_order": "antiferromagnetic"}, "notes_on_the_results": {"notes": ["By Löwdin's projections, Sb's p orbital along the axis of Vzz holds 0.57 electrons, and the two across it 0.58 each on average. These counts move charge from anions to cations, so they compare only between sites with like neighbours, and to about 0.03 electron. In our tests an imbalance of under 0.2 electron followed the gradient poorly.", "The gradients are those of the magnetic state, whose order, uneven filling of the orbitals or slight distortion can give a site a gradient or an asymmetry that the structure's symmetry forbids. Where it makes a site's atoms differ, the largest is given. Vzz runs from −10.1 to −3.3 at O. An NQR line leaves out the hyperfine field of that order, which would split it.", "Where the asymmetry is near 1, Vzz's sign and axis say little.", "The remaining notes are on the crystal's structure and ground state.", "In its magnetic order, a distortion strains the crystal by up to 2.8% and shifts atoms by up to 0.08 Å, which is averaged out in the structure that is given.", "The electrons with a U may settle in several states, and this is the lowest that a search found in this cell.", "The ground state's band edges weren't searched for again with spin–orbit coupling, so its gap with that may be too wide."]}, "run_times": {"this_property": ["Our DFT code, r²SCAN+U single point with electric field gradients (36 atoms, 384 k-points, spin-polarised): 3.2 min on 16 vCPUs (AMD EPYC).", "Our DFT code, r²SCAN+U single point (36 atoms, 384 k-points, spin-polarised): 5.9 min on 16 vCPUs (AMD EPYC).", "Together these used 2.4 vCPU-hours."]}}